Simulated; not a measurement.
{"formula": "CoNi2Ir3", "space_group": "C2/m", "property": "plasma frequency and Fermi velocity", "method": {"name": "r²SCAN", "program": "The DFT code and BoltzTraP2 26.3.1", "known_error": "In our tests on 28 metals, its plasma frequencies missed the measured ones by 13% in the median and were mostly too high, most of all in the magnets Fe and FeSn, at 1.7 and 2.6 times the measured."}, "notes": ["BoltzTraP2 interpolated the bands from 6421 irreducible k-points. The sums over the Fermi surface are at 300 K, without spin–orbit coupling. The plasma frequency is Drude's, unscreened. All electrons are taken to have one mean free path λ, which isn't calculated. Correlations that make electrons heavier are left out.", "These are the figures of the magnetic order that is given, and can change much with that order.", "The remaining notes are on the crystal's structure and ground state.", "r²SCAN puts the magnetic metals Cr, Fe and Co too low in energy beside many of their compounds, so one that has been made can seem unstable, most of all where that element is among its competing phases.", "r²SCAN can give a metal moments that are too large, or that the real one lacks, and can choose the wrong order."], "structure": {"cell": {"a": 11.37, "b": 2.648, "c": 5.189, "beta": 101.39}, "sites": [["Co", "2a", 0, 0, 0], ["Ni", "4i", 0.3348, 0, 0.6679], ["Ir", "2c", 0, 0, 0.5], ["Ir", "4i", 0.333, 0, 0.1663]], "relaxed_in": "r²SCAN", "starting_structure": "a calculated one from the Alexandria database"}, "values": {"plasma_frequency_eV": 6.47, "rms_fermi_velocity_1e5_m_per_s": 4.5, "resistivity_times_mean_free_path_1e-16_ohm_m2": 6.12, "lowest_plasma_frequency_eV": 5.37, "highest_plasma_frequency_eV": 7.29, "resistivity_times_mean_free_path_along_best_axis_1e-16_ohm_m2": 5.14, "resistivity_times_mean_free_path_along_worst_axis_1e-16_ohm_m2": 7.56, "spin_polarisation_of_current_percent": 21}, "ground_state": {"method": "r²SCAN", "program": "dft", "energy_above_hull_meV_per_atom": 34, "magnetic_order": "ferromagnetic"}, "notes_on_the_results": {"notes": ["The plasma frequency is 7.29 eV along b, 6.59 at 32° from the normal to the ab plane and 5.37 at 10° from [10−1], with a root mean square of 6.47.", "The resistivity times λ is 5.14 × 10⁻¹⁶ Ω m² along b, 6.10 at 14° from the normal to the ab plane and 7.56 at 14° from a, with a harmonic mean of 6.12.", "The mean plasma frequency is 5.02 eV for the majority spin and 4.07 eV for the minority spin, which add in squares. In these sums the two spins have 0.44 and 0.56 states per eV and atom, with root-mean-square velocities of 5.28 and 3.79 × 10⁵ m/s. With one relaxation time, the current's spin polarisation is 21%, in favour of the majority spin."]}, "run_times": {"this_property": ["r²SCAN single point with band energies, 21 runs (6 atoms, 1,280 k-points, spin-polarised): from 13 s (bands at 583 k-points) to 29 s (bands at 320 k-points) on 16 vCPUs, summing to 8.5 min.", "BoltzTraP2, band interpolation and Boltzmann transport, 3 runs (6 atoms): from 37 s (18 bands, 262 irreducible k-points) to 62 s (19 bands, 2,018 irreducible k-points) on 4 vCPUs (AMD EPYC), summing to 2.4 min.", "BoltzTraP2, band interpolation and Boltzmann transport (6 atoms, 19 bands, 6,421 irreducible k-points): 2.1 min on 32 vCPUs (Intel Xeon).", "Together these used 3.6 vCPU-hours."]}}